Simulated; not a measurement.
{"step": "AlF2* → AlF* + F*", "face": "Al₃Ta(110)", "about": "Part of a network of reactions for the thermal atomic layer deposition of Al3Ta on itself. The slab was cut from the crystal at rev-vdW-DF2's lattice (a = 3.846, c = 8.550 Å), and is 8.1 Å thick, with its lowest 57% of atoms held and Al outermost. In rev-vdW-DF2 it had the lowest surface energy of 23 endings of 9 low-index faces that aren't polar, each in its smallest cell, at chemical potentials midway between those of the film's equilibria with its two neighbouring solids. In rev-vdW-DF2's tests of this slab with Cl, CO and an adatom, a finer k-mesh than the energies' moved an energy of adsorption by up to 0.01 eV (0.7%), a wider cell (where the site was the same) by 0.01 eV (0.6%), and more held layers by 0.04 eV (2.3%), where the percentages are of those energies' mean size.", "method": "Plane-wave PAW DFT in our DFT code. rev-vdW-DF2 made the structures and vibrations, from starts that learned potentials proposed, and r²SCAN+rVV10, optB88-vdW and RPBE are single points on those structures. optB88-vdW is close kin to rev-vdW-DF2, so their agreement shows little, and RPBE has no dispersion, so it binds large fragments too weakly. A star marks what is adsorbed. Each fragment is alone in its cell on a clean face, where a film that grows is crowded and rough. Energies are electronic, with no zero-point energy unless they say so. The slab is Al66Ta18, with its lowest 48 atoms held, in a cell of 1.40 nm² by 25 Å, with a dipole correction. Its k-mesh is 2×2 shifted for structures and 3×3 for energies, which are extrapolated from a Gaussian smearing of 0.2 eV. Each energy had a search for lower electronic states. rev-vdW-DF2's also tested for a magnet, and the other methods have spin only where it found one. Wavenumbers are with the slab held still, so by the reduced mass the stretch of a bond to one of its atoms is too low, by up to about half where that atom is much the lighter. Reactants and products are each at their lowest found, and apart, from runs that aren't among those timed here. Atoms count as bonded within 1.22 times the sum of their covalent radii plus 0.1 Å, and hollows of different stacking aren't told apart.", "search": "The learned potential PET-MAD began 18 scans and 40 guesses with the bonds half made, and refined the lowest, which it also tried at 24 other places. Another learned potential climbed from 32 copies of the lowest tops. DFT tried 2 of the lowest paths, and a lower one may exist. Moves between sites and conformers are taken to be faster than the step. One calculator jumped between all these structures, which is the likely cause of any warning on its trajectory's energy.", "known_errors": ["Against 15 barriers of small molecules on Ru, Rh, Ir and NiAl, derived from measurements (three are those of functionals that match molecular beams, one of them RPBE), the mean absolute error was 0.41 eV (46% of the mean size) in rev-vdW-DF2, 0.50 (55%) in r²SCAN+rVV10, 0.35 (39%) in optB88-vdW and 0.16 (18%) in RPBE. On average rev-vdW-DF2 put the 7 from the gas 0.56 eV (77%) too low, the 5 splittings on the surface 0.29 eV (31%) too low and the 3 recombinations 0.28 eV (22%) too high. In rev-vdW-DF2, 29 differences between them of over 0.2 eV (0.87 on average) were 58% off, and 86% had the right sign. So rev-vdW-DF2 missed our pass mark (0.2 eV and 25%, with differences under 50% off and 85% right in sign). RPBE met it. Trends between faces are barely tested. No measured case had a halogen, a precursor or a large ligand, or was on Mo or a silicide.", "In all 26 whole reactions that were checked against tabulated enthalpies (of metal halides, carbonyls and RuO₄), all four methods put the way from the gaseous precursor to the film too far uphill, by a mean 1.6 to 1.9 eV a molecule (47% to 57% of the mean size). Their spread doesn't show this error, and how it's shared among the steps is unknown.", "A random 162 steps were searched again on PET-MAD alone, about three times as hard and from another seed. In rev-vdW-DF2 its top was over 0.1 eV lower (about 14% of a typical barrier) in 24, and that much higher in 11. Only 10 of the lower ones were converged saddles that lead to the products, and those were at most 0.5 eV lower.", "As a test of the program alone, VASP made r²SCAN+rVV10 single points on the same structures for 1099 steps of smaller fragments without spin. Its barriers differed from our DFT code's by a mean 0.004 eV (0.6% of their mean size), and by at most 0.03."], "outcome": "The top is a saddle that was converged on DFT's forces, with a negative curvature along its mode. DFT relaxations from its two sides gave the structures before and after it. Those could stop at 0.05 eV/Å, so either may be a shelf and no true minimum.", "top_above_the_reactants_eV": {"rev-vdW-DF2": 0.67, "r²SCAN+rVV10": 0.76, "optB88-vdW": 0.68, "RPBE": 0.67, "range": "0.09 eV, 13% of their mean size (0.09 eV without RPBE)"}, "reaction_energy_eV": {"rev-vdW-DF2": 0.71, "r²SCAN+rVV10": 0.87, "optB88-vdW": 0.71, "RPBE": 0.56, "range": "0.31 eV, 44% of their mean size (0.16 eV without RPBE)", "signs": "agree"}, "rates": {"about": "By transition-state theory, at kT/h over the highest in free energy of the top and the two sides, with no tunnelling, diffusion or count of equivalent paths. Where two fragments meet, a constant is per site, and is to be multiplied by both coverages. The adsorbate's atoms vibrate harmonically on a rigid slab, with imaginary modes and those under 50 cm⁻¹ raised to that, which understates the entropy of what is loosely bound.", "°C": [200, 300, 400], "forward": {"rev-vdW-DF2_zero_point_change_to_the_top_eV": -0.03, "rev-vdW-DF2_prefactor_over_the_top_at_300_°C_per_s": "1.2e+13", "log10_rate_constant_per_s": {"rev-vdW-DF2": [6.2, 7.5, 8.3], "r²SCAN+rVV10": [4.6, 6.3, 7.5], "optB88-vdW": [6.1, 7.3, 8.2], "RPBE": [6.2, 7.5, 8.3], "range": [1.6, 1.2, 0.8], "range_without_RPBE": [1.6, 1.2, 0.8]}}, "backward": {"rev-vdW-DF2_zero_point_change_to_the_top_eV": 0.0, "rev-vdW-DF2_prefactor_over_the_top_at_300_°C_per_s": "3.0e+12", "log10_rate_constant_per_s": {"rev-vdW-DF2": [12.9, 12.8, 12.8], "r²SCAN+rVV10": [13.0, 13.1, 13.1], "optB88-vdW": [12.8, 12.8, 12.7], "RPBE": [11.4, 11.6, 11.7], "range": [1.6, 1.5, 1.4], "range_without_RPBE": [0.2, 0.3, 0.4]}}}, "in_rev-vdW-DF2": {"apart": {"AlF2*": "Al to 4 Al and 1 Ta; F to 1 Al", "AlF*": "Al to 5 Al", "F*": "F to 2 Al"}, "along_the_path": {"before": {"eV_against_the_top_on_the_structures_mesh": -0.66, "parting_Al1–F3_Å": 1.83, "bonded": "Al to 4 Al and 1 Ta; F to 1 Al"}, "top": {"eV_against_the_top_on_the_structures_mesh": 0.0, "parting_Al1–F3_Å": 2.39, "bonded": "Al to 4 Al and 1 Ta; F to 2 Al"}, "after": {"eV_against_the_top_on_the_structures_mesh": -0.04, "parting_Al1–F3_Å": 2.84, "bonded": "Al to 4 Al and 1 Ta; F to 2 Al"}}, "at_the_top": {"bonds_to_the_slab_Å": {"Al1–Ta(s)": [2.55], "Al1–Al(s)": [2.92, 2.92, 2.94, 2.95], "F3–Al(s)": [1.93, 2.09]}, "own_bonds_Å": {"Al1–F2": 1.66, "Al1–F3": 2.39}, "bader_charge_e": -0.75, "bader_charges_e": {"Al1": 1.12, "F2": -0.87, "F3": -0.99}, "work_function_eV": {"clean": 4.01, "with_it": 4.37}, "d_band_centre_of_the_bonded_atoms_when_clean_eV": 0.47, "largest_move_of_a_slab_atom_Å": 0.13, "wavenumbers_cm-1": "114i 42 85 101 145 174 230 346 820", "structure_Å": "Al1 0.00 0.00 1.32; F2 -0.02 0.16 2.97; F3 0.10 -2.38 1.48; Ta(s) 0.01 -0.04 -1.24; Al(s) 1.41 -2.26 0.05; Al(s) -1.38 2.21 0.00; Al(s) -1.39 -2.25 0.03; Al(s) 1.39 2.21 0.00"}}, "notes": ["In rev-vdW-DF2, r²SCAN+rVV10 the top lies below the reactants or the products, so the barrier is only the rise to the higher of those."], "run_times": ["a search for a fragment's poses with the learned potential PET-MAD (87 atoms): 340 s on 16 vCPUs (AMD EPYC).", "a search for a step's saddles with the learned potential PET-MAD (87 atoms): 501 s on 16 vCPUs (Intel Xeon).", "rev-vdW-DF2 search for a saddle and its ends in our DFT code, with the learned potential PET-MAD choosing the steps (87 atoms): 378 s on 16 vCPUs (AMD EPYC).", "rev-vdW-DF2 relaxation of a slab in our DFT code (84 atoms): 35 s on 16 vCPUs (AMD EPYC).", "rev-vdW-DF2 single point on a slab in our DFT code, with a search for lower electronic states, 3 runs (84 to 87 atoms): 18 to 240 s each on 16 vCPUs (AMD EPYC).", "r²SCAN+rVV10 single point on a slab in our DFT code, with a search for lower electronic states, 2 runs (84 to 87 atoms): 126 to 306 s each on 16 vCPUs (AMD EPYC).", "optB88-vdW single point on a slab in our DFT code, with a search for lower electronic states, 2 runs (84 to 87 atoms): 29 to 60 s each on 16 vCPUs (AMD EPYC).", "RPBE single point on a slab in our DFT code, with a search for lower electronic states, 2 runs (84 to 87 atoms): 28 to 36 s each on 16 vCPUs (AMD EPYC).", "searches for saddles and their ends with a learned potential, and not DFT (87 atoms): 27 s on one shared H100.", "rev-vdW-DF2 force constants of an adsorbate by finite differences in our DFT code (87 atoms): 831 s on 16 vCPUs (Intel Xeon)."]}